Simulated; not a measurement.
{"formula": "KLi2LaI6", "space_group": "R3", "property": "electric field gradients and quadrupole couplings", "method": {"name": "r²SCAN+rVV10", "program": "dft", "known_error": "In our tests on 74 crystals, 83 quadrupole couplings of various elements lay typically 10% from the measured ones, and within 25% four times in five, though small ones can be far off."}, "notes": ["The gradients are for atoms at rest. Vzz is the tensor's principal value of largest size. A coupling is the size of eQVzz/h, for the isotope's tabulated quadrupole moment Q (Stone, IAEA, INDC(NDS)-0833, 2021). A site's number counts its element's sites in the structure's order.", "Spin–orbit coupling is left out, which can move the gradients at and beside I. In our tests it moved some heavy elements' by next to nothing, and Bi's in Bi₂Se₃ by over half.", "The remaining notes are on the crystal's structure and ground state.", "The gap of a halide in r²SCAN+rVV10 is typically 25 to 35% too narrow, by our tests.", "With spin–orbit coupling a gap in r²SCAN+rVV10 is usually too narrow, so it needn't be nearer the real one than the gap without."], "caution": "Some of these results are doubtful; see the notes after them.", "values": {"sites": {"K": {"Vzz_1e21_V_per_m2": 0.69, "asymmetry": 0.0, "isotope": "39K", "quadrupole_coupling_size_MHz": 1.01, "highest_NQR_line_MHz": 0.504}, "Li1": {"Vzz_1e21_V_per_m2": 0.0}, "Li2": {"Vzz_1e21_V_per_m2": 0.0}, "La": {"Vzz_1e21_V_per_m2": 2.24, "asymmetry": 0.0, "isotope": "139La", "quadrupole_coupling_size_MHz": 11.1, "highest_NQR_line_MHz": 2.39}, "I1": {"Vzz_1e21_V_per_m2": -10.7, "asymmetry": 0.82, "Vzz_axis": "at 89° to its shortest bond (to Li)", "isotope": "127I", "quadrupole_coupling_size_MHz": 178, "highest_NQR_line_MHz": 48.5}, "I2": {"Vzz_1e21_V_per_m2": -10.5, "asymmetry": 0.4, "Vzz_axis": "at 74° to its shortest bond (to Li)", "isotope": "127I", "quadrupole_coupling_size_MHz": 175, "highest_NQR_line_MHz": 51.0}}}, "structure": {"cell": {"a": 7.893, "c": 21.155}, "sites": [["K", "3a", 0, 0, 0], ["Li", "3a", 0, 0, 0.2014], ["Li", "3a", 0, 0, 0.7069], ["La", "3a", 0, 0, 0.5158], ["I", "9b", 0.0013, 0.3631, 0.4499], ["I", "9b", 0.0709, 0.736, 0.2813]], "relaxed_in": "r²SCAN+rVV10", "starting_structure": "a calculated one from the Alexandria database"}, "ground_state": {"method": "r²SCAN+rVV10", "program": "dft", "energy_above_hull_meV_per_atom": 56, "magnetic_order": "none"}, "notes_on_the_results": {"notes": ["By Löwdin's projections, I1's p orbital along the axis of Vzz holds 1.89 electrons, and the two across it 1.81 each on average; I2's p orbital along the axis of Vzz holds 1.89 electrons, and the two across it 1.81 each on average. These counts move charge from anions to cations, so they compare only between sites with like neighbours, and to about 0.03 electron. In our tests an imbalance of under 0.2 electron followed the gradient poorly.", "At Li1 and Li2, Vzz is under 0.005 in size, and is counted as zero.", "Where the asymmetry is near 1, Vzz's sign and axis say little."]}, "run_times": {"this_property": ["r²SCAN+rVV10 single point with electric field gradients (10 atoms, 100 k-points): 43 s on 4 vCPUs (Intel Xeon).", "r²SCAN+rVV10 single point (10 atoms, 100 k-points): 53 s on 4 vCPUs (Intel Xeon).", "Together these used 6.4 vCPU-minutes."]}}